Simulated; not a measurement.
{"material": "amorphous Si₅₃Al₂₄B₁₈Zr₅ oxynitride with 22% N", "family": "silicate glasses and oxynitrides", "design": {"base": "Si", "second": "Al", "second_percent": 24, "third": "B", "third_percent": 18, "fourth": "Zr", "fourth_percent": 5, "nitrogen": 22}, "nominal_atomic_percent": {"Al": 9.19, "B": 6.89, "N": 13.58, "O": 48.14, "Si": 20.29, "Zr": 1.91}, "method": "One cell of this glass, which learned potentials quenched from the melt and DFT then relaxed. One cell's values scatter about the glass's. Springs kept the hot anions from pairing. So fast a quench leaves more disorder than a real glass has, and the composition may really crystallise or unmix. VASP then calculated the cells in r²SCAN+rVV10 at one k-point, without spin. A cell counts as relaxed if no force is over 0.15 eV/Å. A learned potential proposes how the ions follow a strain or a field, and directions in which it slides are pinned. That can leave one cell's modulus a fifth too high. The moduli are Voigt's averages, an upper bound. Neighbours are counted within 1.32 times the cation's usual distance to its three nearest anions, and their means are over the cations. The mean bond length averages each kind of bond's median. The formation energy is from the elements' crystals and molecules, whose runs had their own cutoff and k-meshes, with no correction. The electrons' responses are plain r²SCAN's. The spectrum is of independent electrons on a finer mesh, with the empty bands raised by HSE06's shift. Tauc's line is fitted where α is 30,000 to 200,000 per cm, and no gap is given where it ends well below the cells' lowest transitions. The index is at 633 nm, from ε∞ in a finite field, with that spectrum's dispersion.", "check_against_measurements": {"summary": "Against measurements on dense films and bulk glasses of oxides and oxynitrides, this method's mean error, and its root-mean-square error in a change, were: density 1% low and 5% (45 cases); Young's modulus 18% low and 21% (29 cases); index 1% high and 3% (34 cases); dielectric constant κ 3% low and 37% (76 cases); Tauc gap 13% low and 23% (31 cases, and 1 with no value). Over amorphous materials of all sorts, they were 1% high and 2% for 50 bond lengths, and 1% high and 13% for 53 coordination numbers. No formation energy or thermal conductivity was compared.", "properties": {"density": {"bar": "met", "least_change_taken_as_resolved": "12%"}, "Young's modulus": {"bar": "missed, with an error in a change of 21% (23% among films), against a bar of 11% and 64% for predicting no change", "least_change_taken_as_resolved": "26%"}, "refractive index": {"bar": "missed, with an error in a change of 4.1% among films, against a bar of 3.5% and 19% for predicting no change", "least_change_taken_as_resolved": "7%"}, "dielectric constant κ": {"bar": "missed, with an error in a change of 37% (45% among films), against a bar of 15% and 90% for predicting no change", "least_change_taken_as_resolved": "57%"}, "Tauc gap": {"bar": "missed, with an error in a change of 23%, against a bar of 9% and 39% for predicting no change", "least_change_taken_as_resolved": "26%"}, "mean bond length": {"bar": "missed, with an error in a change of 2.7% among films, against a bar of 2% and 22% for predicting no change", "least_change_taken_as_resolved": "4%"}, "mean coordination number": {"bar": "missed, with an error in a change of 13% (15% among films), against a bar of 10% and 69% for predicting no change", "least_change_taken_as_resolved": "17%"}}}, "caution": "Some of these results are doubtful; see the notes after them.", "atoms_in_the_cell": {"Al": 10, "B": 7, "N": 13, "O": 48, "Si": 20, "Zr": 1}, "density_g_per_cm3": 2.543, "youngs_modulus_gpa": 94.554, "mean_coordination": 3.921, "mean_bond_length_angstrom": 1.671, "formation_energy_ev_per_atom": -2.501, "bulk_modulus_gpa": 68.467, "shear_modulus_gpa": 37.231, "failures": [], "structure_from_the_learned_potential": {"cubic_cell_side_angstrom": 10.857, "positions_angstrom": {"Al": [[8.695, 7.751, 3.71], [1.136, 5.659, 4.793], [10.781, 1.902, 8.381], [10.21, 7.942, 1.217], [7.448, 6.767, 5.909], [1.618, 4.046, 2.43], [9.761, 6.667, 9.425], [6.026, 9.118, 5.059], [1.22, 10.437, 10.248], [7.589, 0.956, 6.355]], "B": [[1.697, 0.017, 5.044], [3.533, 5.901, 4.168], [9.548, 5.536, 5.916], [1.568, 0.082, 7.389], [8.084, 5.018, 8.201], [9.956, 3.939, 4.115], [2.828, 6.052, 0.842]], "N": [[2.28, 9.094, 2.821], [4.823, 8.551, 1.589], [3.874, 0.356, 2.001], [0.065, 9.117, 10.74], [7.531, 1.341, 3.073], [0.594, 9.903, 4.926], [2.136, 10.603, 8.631], [6.79, 8.144, 7.154], [0.168, 0.404, 7.319], [6.637, 2.444, 5.767], [7.555, 10.765, 7.881], [9.097, 0.629, 5.318], [6.577, 10.84, 4.926]], "O": [[4.053, 6.184, 5.379], [2.341, 0.216, 6.225], [5.074, 2.376, 0.727], [8.373, 5.504, 9.455], [9.668, 2.834, 3.44], [2.989, 3.005, 2.196], [2.583, 4.907, 4.047], [3.436, 9.89, 10.571], [9.275, 4.332, 5.208], [9.598, 1.371, 1.358], [8.527, 6.453, 2.546], [5.708, 7.921, 9.86], [9.968, 6.432, 0.309], [4.75, 4.133, 6.948], [0.629, 3.468, 8.067], [2.428, 5.274, 7.264], [0.166, 5.445, 6.261], [4.584, 6.698, 7.842], [8.628, 9.505, 3.421], [3.799, 6.687, 3.074], [8.794, 0.012, 10.155], [8.769, 5.745, 7.192], [8.096, 3.617, 1.474], [10.594, 8.019, 2.941], [7.152, 4.109, 7.911], [8.877, 8.423, 9.02], [8.584, 8.597, 0.779], [0.609, 3.163, 1.278], [0.421, 1.31, 10.097], [6.959, 1.89, 9.805], [9.061, 2.085, 8.426], [1.849, 5.543, 1.417], [2.072, 0.731, 3.928], [5.866, 10.761, 0.259], [9.175, 6.736, 5.197], [4.518, 1.03, 9.241], [1.471, 7.319, 4.707], [1.275, 0.429, 1.313], [3.743, 6.56, 0.122], [0.363, 6.102, 8.736], [6.218, 6.15, 0.862], [4.585, 9.411, 8.104], [6.622, 5.284, 5.636], [0.254, 4.617, 3.656], [9.343, 9.131, 6.577], [4.46, 8.929, 4.394], [7.046, 7.822, 4.526], [5.039, 2.274, 3.511]], "Si": [[8.162, 0.024, 4.026], [8.097, 0.988, 9.08], [4.245, 2.062, 2.11], [4.569, 10.092, 0.932], [0.23, 1.706, 0.84], [8.655, 2.338, 2.285], [8.121, 9.17, 7.654], [6.297, 1.643, 4.282], [9.267, 9.382, 10.424], [0.967, 8.59, 3.879], [2.321, 10.8, 2.534], [10.216, 10.464, 6.035], [3.974, 5.54, 6.88], [5.424, 8.019, 8.245], [5.242, 7.315, 0.437], [3.87, 8.326, 3.042], [3.745, 10.465, 9.01], [6.326, 3.95, 6.474], [0.896, 4.998, 7.723], [5.594, 1.372, 10.426]], "Zr": [[8.118, 5.527, 0.952]]}}, "structure_relaxed_by_dft": {"cubic_cell_side_angstrom": 10.836, "positions_angstrom": {"Al": [[8.678, 7.729, 3.696], [1.129, 5.645, 4.777], [10.767, 1.908, 8.372], [10.194, 7.915, 1.216], [7.44, 6.751, 5.894], [1.602, 4.046, 2.422], [9.736, 6.674, 9.413], [6.007, 9.085, 5.093], [1.222, 10.412, 10.243], [7.559, 0.946, 6.335]], "B": [[1.706, 0.017, 5.033], [3.527, 5.881, 4.146], [9.524, 5.526, 5.905], [1.573, 0.092, 7.38], [8.053, 5.012, 8.19], [9.917, 3.932, 4.101], [2.822, 6.05, 0.835]], "N": [[2.287, 9.074, 2.813], [4.842, 8.538, 1.595], [3.882, 0.361, 2.0], [0.053, 9.103, 10.728], [7.501, 1.321, 3.057], [0.603, 9.884, 4.921], [2.133, 10.592, 8.627], [6.771, 8.148, 7.123], [0.178, 0.421, 7.297], [6.614, 2.431, 5.755], [7.543, 10.756, 7.87], [9.068, 0.611, 5.308], [6.549, 10.812, 4.914]], "O": [[4.048, 6.162, 5.359], [2.351, 0.215, 6.216], [5.066, 2.392, 0.724], [8.348, 5.502, 9.441], [9.629, 2.82, 3.436], [2.958, 2.991, 2.178], [2.566, 4.89, 4.026], [3.45, 9.86, 10.553], [9.233, 4.324, 5.197], [9.597, 1.328, 1.38], [8.514, 6.415, 2.555], [5.713, 7.915, 9.838], [9.954, 6.409, 0.312], [4.73, 4.116, 6.942], [0.638, 3.474, 8.066], [2.422, 5.286, 7.244], [0.162, 5.421, 6.244], [4.586, 6.684, 7.826], [8.632, 9.479, 3.409], [3.799, 6.666, 3.049], [8.76, 0.02, 10.151], [8.735, 5.748, 7.179], [8.09, 3.577, 1.441], [10.581, 7.988, 2.935], [7.129, 4.095, 7.897], [8.84, 8.405, 9.018], [8.551, 8.559, 0.789], [0.588, 3.166, 1.27], [0.414, 1.309, 10.071], [6.95, 1.908, 9.78], [9.052, 2.101, 8.421], [1.841, 5.539, 1.406], [2.062, 0.735, 3.909], [5.879, 10.754, 0.257], [9.166, 6.734, 5.186], [4.516, 1.034, 9.223], [1.486, 7.299, 4.7], [1.294, 0.429, 1.289], [3.737, 6.563, 0.119], [0.354, 6.116, 8.711], [6.212, 6.127, 0.859], [4.572, 9.398, 8.079], [6.6, 5.275, 5.632], [0.231, 4.618, 3.639], [9.34, 9.113, 6.588], [4.446, 8.889, 4.414], [7.035, 7.81, 4.519], [5.029, 2.297, 3.5]], "Si": [[8.134, 0.009, 4.016], [8.086, 1.001, 9.065], [4.231, 2.071, 2.101], [4.584, 10.075, 0.934], [0.233, 1.699, 0.834], [8.632, 2.306, 2.274], [8.106, 9.161, 7.648], [6.27, 1.633, 4.27], [9.237, 9.371, 10.426], [0.974, 8.571, 3.873], [2.329, 10.777, 2.521], [10.199, 10.449, 6.027], [3.969, 5.531, 6.862], [5.417, 8.01, 8.226], [5.246, 7.304, 0.439], [3.874, 8.309, 3.041], [3.739, 10.448, 8.996], [6.303, 3.931, 6.459], [0.896, 5.005, 7.71], [5.591, 1.386, 10.405]], "Zr": [[8.113, 5.499, 0.95]]}}, "notes_on_the_results": {"known_limit": "Over the 6 cells of amorphous Si₅₃Al₂₄B₁₈Zr₅ oxynitride with 22% N, 4 of the 42 B atoms have only two neighbours. The learned potential's fast quench often leaves such atoms, so boron's coordination here, and the properties that depend on it, needn't be a real glass's."}, "run_times": ["melt and quench on the learned potential PET-MAD-S 1.6 (with VASP's single points, to correct its pressure), 6 runs (99 to 102 atoms): 3,590 to 8,650 s each on 4 vCPUs (AMD EPYC, Intel Xeon).", "r²SCAN+rVV10 relaxation in VASP, 6 runs (99 to 102 atoms): 230 to 433 s each on 16 vCPUs (AMD EPYC, Intel Xeon).", "r²SCAN response to a field in VASP, 4 runs (99 to 102 atoms): 629 to 1,293 s each on 16 vCPUs (AMD EPYC, Intel Xeon).", "r²SCAN+rVV10 force constants in VASP, 4 runs (99 to 102 atoms): 480 to 623 s each on 16 vCPUs (AMD EPYC, Intel Xeon).", "r²SCAN+rVV10 elastic constants in VASP, 6 runs (99 to 102 atoms): 605 to 1,988 s each on 16 vCPUs (AMD EPYC, Intel Xeon).", "HSE06 levels in VASP, 4 runs (99 to 102 atoms): 138 to 335 s each on 16 vCPUs (AMD EPYC).", "r²SCAN optical spectrum in VASP, 4 runs (99 to 102 atoms): 377 to 1,126 s each on 16 vCPUs (AMD EPYC)."]}